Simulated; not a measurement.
{"formula": "Cs2TcCl5F", "space_group": "I4mm", "property": "orbital make-up of the electronic states", "method": {"name": "r²SCAN+rVV10, with Löwdin's projections of the states", "program": "our DFT code", "known_error": "In our tests on 61 crystals, our DFT code and VASP agreed within 0.05 eV on a centre and 1 point on a share nine times in ten, but another choice of orbitals often changes a share by 10 to 60% of itself, and typically moves a centre by 0.1 eV, or by 0.3 for an early metal's d and 0.7 for a metal's p."}, "notes": ["Our DFT code projects the states on free atoms' orbitals, made orthogonal by Löwdin's method, and our own script averages over energy, so counts and shares are approximate.", "A shell's centre is the mean energy of the middle 80% of its filled states, over all its element's atoms, and its marks are the means around their 10% and 90% points. Its count includes its share of the bonds, so a formally empty shell has one too.", "What a shell has below the lowest energy that is counted, as in the 2s bands of N, O and F, is left out, so its count can be short.", "Energies are from the valence-band top, and states are counted down to −12 eV, or −17 for Cs 5p. A shell may have gaps between its marks, so its centre is a mean and needn't be a level. Weight in a distant band can pull a mark far out, and the centre too.", "The shares of the highest filled and the lowest empty state are means over any states that are degenerate with them. Those within 0.3 eV can differ, since a flatter band nearby can outweigh that state.", "The rest of the states lies in shells that aren't named, such as most elements' outer s, or in no orbital, as between the atoms. Most metals' empty p shells aren't projected on, so their neighbours' counts and shares take in part of that weight.", "The empty d shell of Cs isn't projected on, so the other atoms' shares take in part of that weight.", "These states are calculated without spin–orbit coupling, which would split Cs 5p.", "The remaining notes are on the crystal's structure and ground state.", "Without a U, the gap in r²SCAN+rVV10 of a compound with moments on an open d shell can be several times too narrow.", "r²SCAN+rVV10 can choose the wrong magnetic order, or give one to a crystal that really has none."], "values": {"filled_shells": {"Cs 5p": {"electrons_per_atom": 6.0, "centre_eV": -6.35, "lower_mark_eV": -6.5, "upper_mark_eV": -5.8}, "Tc 4d": {"electrons_per_atom": 5.0, "centre_eV": -2.78, "lower_mark_eV": -4.7, "upper_mark_eV": -0.1}, "Cl 3p": {"electrons_per_atom": 5.5, "centre_eV": -2.01, "lower_mark_eV": -3.9, "upper_mark_eV": -0.8}, "F 2p": {"electrons_per_atom": 5.6, "centre_eV": -3.58, "lower_mark_eV": -4.9, "upper_mark_eV": -1.7}}, "shares_within_0.3_eV_of_the_valence_band_top_percent": {"Tc 4d": 51, "Cl 3p": 41, "F 2p": 6, "the rest": 2}, "shares_within_0.3_eV_of_the_conduction_band_bottom_percent": {"Tc 4d": 78, "Cl 3p": 15, "F 2p": 4, "the rest": 3}, "shares_of_the_highest_filled_state_percent": {"Tc 4d": 51, "Cl 3p": 39, "F 2p": 8, "the rest": 1}, "shares_of_the_lowest_empty_state_percent": {"Tc 4d": 78, "Cl 3p": 18, "the rest": 3}}, "structure": {"cell": {"a": 7.064, "c": 10.214}, "sites": [["Cs", "4b", 0, 0.5, 0], ["Tc", "2a", 0, 0, 0.2494], ["Cl", "2a", 0, 0, 0.0178], ["Cl", "8c", 0.2369, 0.2369, 0.2514], ["F", "2a", 0, 0, 0.4391]], "relaxed_in": "r²SCAN+rVV10", "starting_structure": "a calculated one from the Alexandria database"}, "ground_state": {"method": "r²SCAN+rVV10", "program": "our DFT code", "energy_above_hull_meV_per_atom": 22, "magnetic_order": "antiferromagnetic"}, "notes_on_the_results": {"notes": ["The highest energy at which Cs 5p holds most of the states is −6.20 eV, and the next band begins 1.15 eV above that."]}, "run_times": {"this_property": ["Our DFT code, r²SCAN+rVV10 single point with density of states (18 atoms, 48 k-points, 384-point k-mesh for the density of states, spin-polarised): 53 s on 16 vCPUs (AMD EPYC)."]}}